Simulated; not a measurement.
{"formula": "VFeSb", "space_group": "P-3m1", "property": "orbital make-up of the electronic states", "method": {"name": "r²SCAN, with Löwdin's projections of the states", "program": "our DFT code", "known_error": "In our tests on 61 crystals, our DFT code and VASP agreed within 0.05 eV on a centre and 1 point on a share nine times in ten, but another choice of orbitals often changes a share by 10 to 60% of itself, and typically moves a centre by 0.1 eV, or by 0.3 for an early metal's d and 0.7 for a metal's p."}, "notes": ["Our DFT code projects the states on free atoms' orbitals, made orthogonal by Löwdin's method, and our own script averages over energy, so counts and shares are approximate.", "A shell's centre is the mean energy of the middle 80% of its filled states, over all its element's atoms, and its marks are the means around their 10% and 90% points. Its count includes its share of the bonds, so a formally empty shell has one too.", "Energies are from the Fermi level, and states are counted down to −12 eV, or −17 for V 3d, Sb 5s and Sb 5p. A shell may have gaps between its marks, so its centre is a mean and needn't be a level. Weight in a distant band can pull a mark far out, and the centre too.", "Densities of states are of both spins, and are converged to about 5%, except beside narrow peaks and in dips. Those at the Fermi level are averaged over about 0.1 eV, so beside a steep edge they take in its tail.", "The rest of the states lies in shells that aren't named, such as most elements' outer s, or in no orbital, as between the atoms. Most metals' empty p shells aren't projected on, so their neighbours' counts and shares take in part of that weight.", "These states are calculated without spin–orbit coupling, which would split Sb 5p.", "The remaining notes are on the crystal's structure and ground state.", "r²SCAN puts the magnetic metals Cr, Fe and Co too low in energy beside many of their compounds, so one that has been made can seem unstable, most of all where that element is among its competing phases.", "r²SCAN can give a metal moments that are too large, or that the real one lacks, and can choose the wrong order.", "r²SCAN's large moments on V made several metals' volumes over 5% too large in our tests."], "caution": "The crystal's structure or ground state is in some doubt; see the notes after the results.", "values": {"filled_shells": {"V 3d": {"electrons_per_atom": 4.0, "centre_eV": -1.83, "lower_mark_eV": -4.6, "upper_mark_eV": -0.5}, "Fe 3d": {"electrons_per_atom": 6.9, "centre_eV": -2.55, "lower_mark_eV": -4.5, "upper_mark_eV": -0.7}, "Sb 5s": {"electrons_per_atom": 1.6, "centre_eV": -10.81, "lower_mark_eV": -11.9, "upper_mark_eV": -7.0}, "Sb 5p": {"electrons_per_atom": 3.8, "centre_eV": -4.43, "lower_mark_eV": -6.4, "upper_mark_eV": -1.8}}, "states_at_the_fermi_level_per_eV_per_atom": 0.28, "mean_states_per_eV_per_atom_in_ranges_from_the_fermi_level": {"−1.5 to 0 eV": 0.9, "−0.3 to 0 eV": 0.45, "0 to 0.3 eV": 0.38, "0 to 1.5 eV": 0.99}, "shares_at_the_fermi_level_percent": {"Fe 3d": 46, "V 3d": 40, "Sb 5p": 6, "Sb 5s": 1, "the rest": 7}, "states_at_the_fermi_level_per_eV_per_atom_of_its_element": {"V 3d": 0.34, "Fe 3d": 0.38, "Sb 5s": 0.007, "Sb 5p": 0.051}}, "structure": {"cell": {"a": 4.242, "c": 6.221}, "sites": [["V", "1a", 0, 0, 0], ["V", "1b", 0, 0, 0.5], ["Fe", "2d", "1/3", "2/3", 0.1436], ["Sb", "2d", "1/3", "2/3", 0.7233]], "relaxed_in": "r²SCAN", "starting_structure": "a calculated one from the Open Quantum Materials Database"}, "ground_state": {"method": "r²SCAN", "program": "our DFT code", "energy_above_hull_meV_per_atom": 242, "magnetic_order": "ferrimagnetic"}, "notes_on_the_results": {"notes": ["Within 1.5 eV of the Fermi level the density of states, per eV and atom and averaged over about 0.1 eV, is highest (1.43) at +1.20 eV. Within 1.5 eV of the Fermi level it is lowest (0.27) at +0.05 eV.", "The remaining notes are on the crystal's structure and ground state.", "The crystal's relaxation moved far from the starting structure.", "The crystal's relaxation began in space group P6_3/mmc with 6 atoms in the primitive cell, and didn't keep that symmetry.", "Another structure of this formula, one from the Materials Project in space group F-43m, lies 176 meV per atom below the crystal."]}, "run_times": {"this_property": ["Our DFT code, r²SCAN single point with density of states (6 atoms, 600 k-points, 3,564-point k-mesh for the density of states, spin-polarised): 81 s on 4 vCPUs (Intel Xeon)."]}}